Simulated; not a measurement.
{"formula": "Tl4Pm3BiS8", "space_group": "R-3m", "property": "refractive index and optical absorption", "method": {"name": "r²SCAN+rVV10 by independent particles, moved to HSE06's gap, without excitons, local fields, phonons or spin–orbit coupling", "program": "Our DFT code (and our DFT code for the ground state's spin–orbit coupling)", "known_error": "In our test on PbTe, whose gap spin–orbit coupling nearly closes, this method falsely made it a solar cell of 28% efficiency."}, "notes": ["Coordinates of k are in the reciprocal axes of the conventional cell.", "The remaining notes are on the crystal's structure and ground state.", "Pm is calculated as trivalent, with its 4f electrons held in the core, so their moment and levels are left out. Its PAW file is pslibrary's, regenerated with an added f projector that was set by agreement with VASP.", "Without spin–orbit coupling, the gap in r²SCAN+rVV10 of a compound of Pb, Bi or Po can be far wider than the real one, as it is in PbTe and Bi₂Te₃.", "With spin–orbit coupling a gap in r²SCAN+rVV10 is usually too narrow, so it needn't be nearer the real one than the gap without."], "caution": "Some of these results are doubtful; see the notes after them.", "structure": {"cell": {"a": 8.219, "c": 22.251}, "sites": [["Tl", "3a", 0, 0, 0], ["Tl", "9e", 0.5, 0, 0], ["Pm", "9d", 0.5, 0, 0.5], ["Bi", "3b", 0, 0, 0.5], ["S", "6c", 0, 0, 0.2353], ["S", "18h", 0.1662, 0.8338, 0.0975]], "relaxed_in": "r²SCAN+rVV10", "starting_structure": "a calculated one from the Alexandria database"}, "values": {"refractive_index_at_long_wavelengths": 2.8, "electronic_permittivity": 7.82, "refractive_index_at_589_nm": 3.11, "refractive_index_at_589_nm_by_polarisation": {"across c": 3.1, "along c": 3.13}, "birefringence_at_long_wavelengths": 0.028, "birefringence_at_589_nm": 0.03, "abbe_number": null, "onset_of_direct_absorption_at_1_per_μm_eV": 2.49, "onset_above_band_gap_eV": 0.86, "onset_of_direct_absorption_at_10_per_μm_eV": 2.97, "direct_absorption_at_589_nm_per_μm": 0, "efficiency_of_an_ideal_solar_cell_0.5_μm_thick_by_direct_absorption_percent": 7.6}, "ground_state": {"method": "r²SCAN+rVV10", "program": "Our DFT code, and our DFT code for spin–orbit coupling", "energy_above_hull_meV_per_atom": 0, "magnetic_order_without_4f_moments": "none"}, "notes_on_the_results": {"notes": ["Spin–orbit coupling takes much of r²SCAN+rVV10's gap, so this spectrum, which lacks it, may be far from the real one.", "Every transition is moved up by 0.34 eV, which makes the least direct gap 2.38 eV, as in HSE06. The band gap in HSE06 is 1.64 eV, and without phonons nothing is absorbed between the two. The calculated cell is nearly 4 copies of a smaller one, whose bands it folds together, so the least direct gap here may be an indirect gap of that smaller cell.", "The transition across r²SCAN+rVV10's least direct gap, at the zone-boundary point k = (0, 0, 1.5) in this cell's folded zone, is weak: its Kane energy 2|p|²/m is 0.02 eV, as a mean over polarisations (0.02 across c and 0.00 along c). That is summed over the 2 transitions within about 0.03 eV of the lowest. The first transition at that point whose mean Kane energy is 1 eV or more lies 1.21 eV higher.", "Some polarisation reaches 1 per μm at 2.48 eV, and at 2.57 eV all of them do, a spread of 0.09 eV. By axis, it is first reached at 2.48 eV across c and 2.57 eV along c.", "Up to 9 eV, the mean ε₂, smoothed by 0.1 eV, has a peak of 14 at 4.8 eV.", "The mean index rises by 0.4064 from 656 to 486 nm, for an Abbe number of 5.2, which doesn't count, since the crystal absorbs at or near those wavelengths.", "The mean indices, the absorption, its onsets and the efficiency are from n and k averaged over the three principal polarisations, whose permittivities are the eigenvalues of the complex tensor. The electronic permittivity is the mean of those eigenvalues in the static limit, and so needn't be the mean index squared.", "Sunlight (AM1.5G) offers 24.4 mA/cm² above the band gap of 1.64 eV, of which a film 500 nm thick on a mirror, with no reflection at its front, absorbs 6.3 by direct transitions. With only the radiative loss of a perfect absorber with that gap, a film's efficiency would be 7.6%.", "With Tl and Bi, spin–orbit coupling could lower the edge by anything from almost nothing to about 1.2 eV, and no value from this spectrum is corrected for that. If p, d or f levels of Tl and Bi form a band edge, spin–orbit coupling mixes them, which can brighten a weak or forbidden transition, though not one that parity forbids, and can shrink the spread between polarisations. The 4f electrons of Pm are held in the core, so every transition from or to them is missing, and the real crystal can absorb light below these onsets.", "Spin–orbit coupling, which is left out, may take much of so narrow a gap or invert it, which would make this spectrum's edge false.", "The onsets share the error of HSE06's gap. We have no test on a narrow gap among heavy atoms with 4f electrons in the core, and in our tests on 56 compounds of Tl, Pb or Bi, HSE06 without spin–orbit coupling missed the measured gap by 0.5 eV on average, and was usually too wide.", "The remaining notes are on the crystal's structure and ground state.", "The earlier builds can't add it with PAW files that hold 4f electrons in the core. The two runs' gaps are 0.55 eV with the coupling and 1.31 eV without it, and the gap that is given adds that change to the ground state's own."]}, "run_times": {"this_property": ["Our DFT code, HSE06 single point (16 atoms, 50 k-points): 1.9 min on 16 vCPUs (Intel Xeon).", "Our DFT code, r²SCAN+rVV10 single point with independent-particle optics (16 atoms, 50 k-points, 167 bands, k·p interpolation between the k-points): 1.7 min on 4 vCPUs (Intel Xeon).", "Our DFT code, r²SCAN+rVV10 single point with independent-particle optics (16 atoms, 50 k-points, 1 k-point for the optics, 44 empty bands): 41 s on 4 vCPUs (Intel Xeon).", "Together these used 40 vCPU-minutes."]}}